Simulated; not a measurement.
{"reaction": "[As(OH)₃] + Cl⁻ + H⁺ ⇌ [AsCl(OH)₂] + H₂O", "what": "Exchange of hydroxide, oxide or water for Cl⁻, and a proton, to give As(III) with 1 × chloride, at a net charge of 0", "ligand": {"name": "chloride", "as_a_neutral_molecule": "HCl", "SMILES_without_its_movable_protons,_and_with_its_donors_numbered": "[Cl-:1]"}, "about": "An equilibrium in water at 25 °C and infinite dilution, of the sort that decides what wet etches, cleans and polishes dissolve and keep in solution. A complex here has one central atom, and is given in its lowest form found, with whatever number of bound waters that has. Ions and ligands are crossed to fill series, so many of these species would really precipitate, polymerise or react further, or form too slowly to be seen, and none of that is considered.", "series": ["Exchange of hydroxide, oxide or water for Cl⁻, and a proton, to give M(III) with 1 × chloride, at a net charge of 0", "Exchange of hydroxide, oxide or water for L, with a charge of −1, and a proton, to give As(III) with 1 × L, at a net charge of 0", "Exchange of hydroxide, oxide or water for Cl⁻, and a proton, to give As(III) with n × chloride, at a net charge of 0", "Exchange of hydroxide, oxide or water for Cl⁻, and a proton, to give As(III) with 1 × chloride, at a net charge of q"], "method": {"solvent": "There are two models of the water, both inside a continuum. The fuller one gives each solute 12 explicit outer waters, beyond any that are bound to its centre. The other has no outer waters. The continuum has no hydrogen bonds, and hydrates small or highly charged ions too weakly, so without outer waters a reaction that neutralises charge is often too favourable by many powers of ten.", "structures": "The learned potential OrbMol-v2, with a cheap continuum and corrections from DFT, searched the number of bound waters, the donors, the protons' places, the shape and the conformation. The lowest forms were then relaxed in B3LYP-D4 by PySCF, in C-PCM water with SMD's radii, with def2-SVP on H to F, def2-TZVP on heavier atoms (less the main groups' f functions), and diffuse functions on N, chalcogens and halogens. They were ranked by their free energy in ωB97M-V, the main method, less 8 kJ/mol for each bound water, which is our estimate of its gain from outer waters. The lowest was given outer waters, as were any close second and any likely form with one or two more bound waters, which may last only among outer ones. The lowest of those was then taken, by that method and the potential's vibrations, or by DFT's own where those were in doubt. It's used in every method. The model with no outer waters uses the form from which that cluster was begun, which needn't be its own lowest. Except under its clusters, a species is described below as it is with no outer waters.", "outer_waters": "The learned potential searched about 250 arrangements of the outer waters on that form, and B3LYP-D4 relaxed the whole of the likeliest cluster in which the solute keeps its protons and ligands. Its vibrations are from one-sided differences of DFT's forces, less the potential's estimate of their anharmonic error. A solute X has the chemical potential of X(H₂O)₁₂, less that of (H₂O)₁₂ at a twelfth of the liquid's concentration. One minimum so stands for the liquid's many arrangements. Bound waters may come off as it relaxes, which leaves more than 12 outer ones, and those further ones are subtracted at water's own chemical potential. The solute's conformation isn't searched again among the waters, so it may keep an inner hydrogen bond that they would really open. A free ligand, or an ion with only water's ligands, usually has the mean of two or three independent searches. Any CCSD(T) value with outer waters is ωB97M-V's, plus what CCSD(T) changes in the reaction without them, in which each proton is for this counted as H₃O⁺ less H₂O. There is none if a species has another form among the waters.", "free_energies": "All methods share the terms for nuclear motion: a rigid rotor with B3LYP-D4's unscaled harmonic vibrations, from differences of its forces, with Grimme's free-rotor entropy for modes under about 100 cm⁻¹. Small imaginary wavenumbers, which waters' nearly free turns often give, count as real. The terms include the spin's multiplicity and the symmetry number, which for a complex and its clusters is that of its donors on the nearest ideal polyhedron, halved if it's chiral and its ligand isn't. A linear complex has the whole molecule's, if that is larger. Other forms, conformers and orbital degeneracy aren't counted. Solutes are at 1 mol/L, and water is the pure liquid.", "energies": "Final energies are single points by PySCF, in the def2-TZVPD basis with density fitting, in SMD's continuum of water at 25 °C, with SMD18's radii for Br and I and at least 2 Å for each metal. Elements past Kr have def2's scalar-relativistic core potentials, and there is no other relativity, no spin–orbit coupling and no counterpoise correction. The second continuum is C-PCM, with 1.2 times the van der Waals radii (1.32 Å for H, and at least 2.4 Å for metals) and no surface tensions. The values in a vacuum are on the same structures. There most ions with two or more negative charges don't bind their last electrons, which only the basis holds in. CCSD(T) is a composite estimate of its basis limit in a vacuum, with ωB97M-V's solvation energy added: Hartree–Fock in quadruple zeta, MP2's correlation extrapolated from triple and quadruple zeta (both by PySCF), and Psi4's DLPNO-CCSD(T) less its local MP2 in triple zeta, with its normal cut-offs, but for a tight one on pairs and looser ones on triples. The bases are jun-cc-pV(n+d)Z for H, B to F and Al to Cl, cc-pwCVnZ for the d block, and aug-cc-pwCVnZ less its highest diffuse shell for the heavier p block, with core potentials from Cu on. The d block's outer cores and the heavier p block's d shells are correlated, and other cores are frozen. On 14 small reactions of ours, the local approximation was 0.014 eV (0.6% of their mean size) from canonical CCSD(T) on average, and at most 0.04 eV (3%), and bound every complex a little too weakly.", "water": "With outer waters, a water molecule's chemical potential is the step from (H₂O)₁₂ to (H₂O)₁₃, by the means of about 16 searches of each. Without them, it's that of one molecule in the continuum, at 55.34 mol/L.", "protons": "With outer waters, the proton's chemical potential is calculated, as the step from (H₂O)₁₂ to H⁺(H₂O)₁₂. Without them it isn't calculated: its hydration free energy is −1112.5 kJ/mol, which Tissandier and colleagues derived from measurements (as given by Kelly, Cramer and Truhlar, J. Phys. Chem. B 111, 408).", "properties": "Charges, spins and Wiberg's bond orders are of ωB97M-V's orbitals in SMD, in intrinsic atomic orbitals that are built on the free atoms' Hartree–Fock orbitals. The frontier levels are that calculation's too, where the lowest empty one is often a diffuse state, and the dipole is about the centre of mass.", "tests": "Of 464 species that were searched again with twice the starts, 13 came out over 14 kJ/mol lower with outer waters, which is 2.5 powers of ten in a constant, and 13 as much higher. The largest fall was 25 kJ/mol. Of 925 searches of outer waters on ions that had several, 1 ended over 25 kJ/mol above their middle one, or the lower of two. Such a stray is left out, but wouldn't be noticed in a complex with a ligand, which nearly always has only one. In 189 reactions with no outer waters, ωB97M-V/def2-QZVPPD was 2.9 kJ/mol from the main method on average (4.2% of their free energies' mean size). In 189 reactions with no outer waters, ωB97M-V by Psi4 was 0.9 kJ/mol from the main method on average (1.3% of their free energies' mean size).", "runs": "The runs below include those on rival forms, whose warnings needn't apply to the forms that are used."}, "doubts": ["Some of these results are doubtful; see the notes after them."], "results": [{"model": "with 12 outer waters", "equation": "[As(OH)₃] + Cl⁻ + H⁺ ⇌ [AsCl(OH)₂] + H₂O", "known_error": "We found too few measured constants of this sort to check it. As a rough guide, this is the check of our binding constants. Against 553 binding constants that were measured, or follow from measured constants, ωB97M-V's values with 12 outer waters were 2.5 powers of ten off on average (50% of their mean size), with a mean error of +1.8.", "scatter": "Independent searches of one solute's outer waters scatter by about 6 kJ/mol, which here is a standard deviation of about 1.3 in the value.", "log₁₀ K of exchange": {"ωB97M-V": -2.8, "PBE0-D3(BJ)": -3.2, "r²SCAN-D4": -3.9, "CCSD(T)": -1.3}, "agreement": "The 4 methods agree in sign, and span 2.6, or 93% of ωB97M-V's value. They share the structures and the model of the water, whose errors aren't in that spread."}, {"model": "with no outer waters", "equation": "[As(OH)₃] + Cl⁻ + H⁺ ⇌ [AsCl(OH)₂] + H₂O", "known_error": "We found too few measured constants of this sort to check it. As a rough guide, this is the check of our binding constants. Against 553 binding constants that were measured, or follow from measured constants, ωB97M-V's values with no outer waters were 9.3 powers of ten off on average (185% of their mean size), with a mean error of +9.3.", "log₁₀ K of exchange": {"ωB97M-V": 1.8, "PBE0-D3(BJ)": 5.5, "r²SCAN-D4": 3.9, "LC-ωPBE-D3(BJ)": 4.6, "CCSD(T)": 4.9}, "agreement": "The 5 methods agree in sign, and span 3.7, or 206% of ωB97M-V's value. They share the structures and the model of the water, whose errors aren't in that spread.", "in_another_continuum": {"ωB97M-V in C-PCM": -2.3}}], "free_energy's_parts_kJ_per_mol": {"ωB97M-V energy in a vacuum": -1432.7, "ωB97M-V SMD solvation": 266.2, "the protons' cited hydration": 1112.5, "B3LYP-D4 nuclear motion, with spin and symmetry": 43.8, "total with no outer waters": -10.1, "ωB97M-V change to the model with outer waters": 26.4, "total with 12 outer waters": 16.3}, "species": [{"species": "[As(OH)₃]", "spin": "singlet", "coordination_number": 3, "shape": "trigonal pyramidal", "bonds_to_the_centre": [{"donor": "OH", "B3LYP-D4_lengths_Å": [1.812, 1.813, 1.828], "ωB97M-V_bond_orders": [0.8, 0.8, 0.78]}], "ωB97M-V_charges_e": {"As": 1.37, "OH, on average": -0.46}, "most_positive_proton": {"on": "O", "ωB97M-V_charge_e": 0.409, "B3LYP-D4_bond_length_Å": 0.972}, "ωB97M-V_levels_eV": {"highest filled": -9.867, "lowest empty": 1.275}, "ωB97M-V_dipole_D": 6.51, "ωB97M-V_SMD_solvation_energy_kJ_per_mol": -93.2, "CCSD_T1_diagnostic": 0.0151, "B3LYP-D4_zero_point_energy_kJ_per_mol": 103.4, "B3LYP-D4_symmetric_stretch_of_the_bonds_to_the_centre_cm⁻¹": 636, "symmetry_number": 3, "searched": {"relaxations by the learned potential": 264, "constitutions ranked by DFT": 7, "forms that DFT began to relax": 8}, "its_clusters_with_outer_waters": [{"hydrogen_bonds_given_to_the_outer_waters": 3, "hydrogen_bonds_taken_from_them": 4, "ωB97M-V_charge_on_them_e": 0.0, "B3LYP-D4_bonds_to_the_centre_Å": {"OH": [1.79, 1.818, 1.839]}, "ωB97M-V_chemical_potential_less_that_with_no_outer_waters_kJ_per_mol": 15.4}, {"hydrogen_bonds_given_to_the_outer_waters": 3, "hydrogen_bonds_taken_from_them": 3, "ωB97M-V_charge_on_them_e": 0.01, "B3LYP-D4_bonds_to_the_centre_Å": {"OH": [1.804, 1.807, 1.829]}, "ωB97M-V_chemical_potential_less_that_with_no_outer_waters_kJ_per_mol": 18.3}, {"hydrogen_bonds_given_to_the_outer_waters": 3, "hydrogen_bonds_taken_from_them": 4, "ωB97M-V_charge_on_them_e": -0.03, "B3LYP-D4_bonds_to_the_centre_Å": {"OH": [1.805, 1.807, 1.829]}, "ωB97M-V_chemical_potential_less_that_with_no_outer_waters_kJ_per_mol": 13.8}]}, {"species": "Cl⁻", "spin": "singlet", "ωB97M-V_most_negative_donor's_charge_e": -1.0, "ωB97M-V_levels_eV": {"highest filled": -8.9, "lowest empty": 2.17}, "ωB97M-V_dipole_D": 0.0, "ωB97M-V_SMD_solvation_energy_kJ_per_mol": -269.7, "CCSD_T1_diagnostic": 0.0066, "B3LYP-D4_zero_point_energy_kJ_per_mol": 0.0, "symmetry_number": 1, "its_clusters_with_outer_waters": [{"hydrogen_bonds_given_to_the_outer_waters": 0, "hydrogen_bonds_taken_from_them": 4, "ωB97M-V_charge_on_them_e": -0.25, "ωB97M-V_chemical_potential_less_that_with_no_outer_waters_kJ_per_mol": -32.2}, {"hydrogen_bonds_given_to_the_outer_waters": 0, "hydrogen_bonds_taken_from_them": 4, "ωB97M-V_charge_on_them_e": -0.27, "ωB97M-V_chemical_potential_less_that_with_no_outer_waters_kJ_per_mol": -30.5}, {"hydrogen_bonds_given_to_the_outer_waters": 0, "hydrogen_bonds_taken_from_them": 4, "ωB97M-V_charge_on_them_e": -0.26, "ωB97M-V_chemical_potential_less_that_with_no_outer_waters_kJ_per_mol": -31.9}]}, {"species": "[AsCl(OH)₂]", "spin": "singlet", "coordination_number": 3, "shape": "trigonal pyramidal", "bonds_to_the_centre": [{"donor": "Cl", "B3LYP-D4_lengths_Å": [2.306], "ωB97M-V_bond_orders": [0.76]}, {"donor": "OH", "B3LYP-D4_lengths_Å": [1.793, 1.795], "ωB97M-V_bond_orders": [0.85, 0.85]}], "ωB97M-V_charges_e": {"As": 1.27, "Cl": -0.44, "OH, on average": -0.42}, "most_positive_proton": {"on": "O", "ωB97M-V_charge_e": 0.408, "B3LYP-D4_bond_length_Å": 0.975}, "ωB97M-V_levels_eV": {"highest filled": -10.38, "lowest empty": 0.858}, "ωB97M-V_dipole_D": 3.03, "ωB97M-V_SMD_solvation_energy_kJ_per_mol": -65.9, "CCSD_T1_diagnostic": 0.0136, "B3LYP-D4_zero_point_energy_kJ_per_mol": 73.6, "symmetry_number": 1, "searched": {"relaxations by the learned potential": 264, "constitutions ranked by DFT": 10, "forms that DFT began to relax": 6}, "B3LYP-D4_harmonic_wavenumbers_cm⁻¹": "177 194 280 283 311 338 600 636 942 1089 3723 3723", "B3LYP-D4_atoms_Å": "As 0.000 0.000 0.000; Cl -1.263 1.923 -0.145; O -1.358 -1.151 0.217; O 0.535 0.206 1.701; H -0.182 0.144 2.358; H -1.868 -1.016 1.037", "its_clusters_with_outer_waters": [{"hydrogen_bonds_given_to_the_outer_waters": 2, "hydrogen_bonds_taken_from_them": 4, "ωB97M-V_charge_on_them_e": 0.03, "B3LYP-D4_bonds_to_the_centre_Å": {"Cl": [2.322], "OH": [1.775, 1.791]}, "ωB97M-V_chemical_potential_less_that_with_no_outer_waters_kJ_per_mol": 8.7}], "the_first_cluster's_B3LYP-D4_atoms_Å": "As 0.000 0.000 0.000; Cl -0.527 1.536 1.660; O -1.562 -0.840 -0.076; O 0.916 -1.105 1.071; H 0.466 -1.449 1.909; H -1.921 -1.206 0.806; O -3.779 -4.136 1.748; H -3.678 -4.755 2.487; H -3.347 -4.584 0.975; O 3.610 -0.995 1.618; H 3.666 -1.608 2.387; H 2.660 -1.028 1.360; O 3.485 -2.695 3.830; H 2.937 -2.098 4.394; H 4.262 -2.928 4.359; O 1.543 -3.588 0.027; H 1.308 -2.689 0.353; H 2.483 -3.482 -0.248; O 1.745 -0.885 4.948; H 2.005 -0.075 4.437; H 1.638 -0.608 5.870; O -0.892 -3.356 -1.379; H 0.003 -3.522 -1.007; H -1.160 -2.501 -0.985; O 1.534 -4.382 2.734; H 1.587 -4.219 1.764; H 2.314 -3.917 3.108; O 4.204 -2.840 -0.417; H 4.122 -2.170 0.302; H 4.877 -3.463 -0.103; O 2.527 1.116 3.263; H 1.721 1.352 2.774; H 3.013 0.515 2.657; O -2.550 -5.276 -0.404; H -3.174 -5.498 -1.111; H -1.954 -4.581 -0.790; O -2.501 -1.752 2.182; H -1.680 -1.945 2.687; H -2.946 -2.625 2.048; O -0.022 -2.177 3.285; H 0.499 -1.711 3.981; H 0.439 -3.044 3.152"}], "notes_on_the_results": {"doubts": ["[As(OH)₃]: In a cluster with outer waters: It has an imaginary wavenumber of 101i cm⁻¹, which was counted as real, so it may not be a minimum."]}, "run_times": ["a search by a learned potential (OrbMol-v2, with a cheap continuum), with single points by B3LYP-D4 in C-PCM water in PySCF, 3 runs (3 to 9 atoms): 18 to 61 s each on 8 vCPUs (AMD EPYC).", "relaxation of the likeliest forms by B3LYP-D4 in C-PCM water, in PySCF, 5 runs (3 to 10 atoms): 17 to 152 s each on 4 vCPUs (AMD EPYC).", "a search by a learned potential (OrbMol-v2, with a cheap continuum), with single points and forces by B3LYP-D4 in C-PCM water in PySCF, 2 runs (10 to 12 atoms): 76 to 90 s each on 8 vCPUs (AMD EPYC, Intel Xeon).", "vibrations by B3LYP-D4 in C-PCM water, in PySCF, 3 runs (3 to 7 atoms): 5 to 64 s each on 4 vCPUs (AMD EPYC).", "def2-TZVPD single points in PySCF, in four functionals in SMD water, and in ωB97M-V also in C-PCM and a vacuum, 8 runs (1 to 7 atoms): 9 to 81 s each on 4 vCPUs (AMD EPYC).", "a search for forms with more bound waters by a learned potential (OrbMol-v2, with a cheap continuum), with single points by B3LYP-D4 in C-PCM water in PySCF, 2 runs (9 to 10 atoms): 20 s each on 8 vCPUs (AMD EPYC, Intel Xeon).", "a search of outer waters by a learned potential (OrbMol-v2, with a cheap continuum), 7 runs (37 to 43 atoms): 419 to 785 s each on 32 vCPUs (AMD EPYC).", "relaxation with outer waters by B3LYP-D4 in C-PCM water, in PySCF, 7 runs (37 to 43 atoms): 310 to 744 s each on 16 vCPUs (AMD EPYC, Intel Xeon).", "vibrations with outer waters by B3LYP-D4 in C-PCM water, in PySCF, 7 runs (37 to 43 atoms): 642 to 1,889 s each on 32 vCPUs (AMD EPYC, Intel Xeon).", "def2-TZVPD single points in PySCF, in three functionals in SMD water, 4 runs (42 to 43 atoms): 483 to 626 s each on 16 vCPUs (AMD EPYC, Intel Xeon).", "single point by B3LYP-D4 in C-PCM water, in PySCF (1 atoms): 11 s on 4 vCPUs (AMD EPYC).", "def2-TZVPD single points in PySCF, in three functionals in SMD water, 3 runs (37 atoms): 535 to 639 s each on 8 vCPUs (AMD EPYC, Intel Xeon)."]}